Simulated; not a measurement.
{"formula": "LaBiSe", "space_group": "P4/nmm", "property": "Bader charges", "method": {"name": "r²SCAN+rVV10, with Bader's analysis of the density", "program": "our DFT code", "known_error": "In our tests on over 100 crystals, our DFT code's and VASP's mean charges of an element differed by 0.01 e in the median, and by about 0.3 e at most, in perchlorates, where our DFT code's match a calculation with all the electrons."}, "notes": ["A Bader charge is not an oxidation state: in a salt it's usually smaller, and in an alloy it also counts how the atoms share the space.", "Our own script averages the atoms' charges, and gives any maximum of the density on a bond between two like atoms of a non-metal or metalloid to those atoms.", "Electrons between the atoms, as in an electride, count as an atom's unless the density has a maximum there.", "The values leave out spin–orbit coupling."], "values": {"mean_charges_e": {"La": 1.73, "Bi": -0.45, "Se": -1.28}, "mean_basin_volumes_Å3": {"La": 22.6, "Bi": 32.4, "Se": 32.9}}, "structure": {"origin_choice": 2, "cell": {"a": 4.349, "c": 9.292}, "sites": [["La", "2c", 0.25, 0.25, 0.3039], ["Bi", "2a", 0.75, 0.25, 0], ["Se", "2c", 0.25, 0.25, 0.6303]], "relaxed_in": "r²SCAN+rVV10", "starting_structure": "a calculated one, made by putting other elements into a structure from the Materials Project or the Crystallography Open Database and relaxing it with the learned potential PET-OMat"}, "ground_state": {"method": "r²SCAN+rVV10", "program": "our DFT code", "energy_above_hull_meV_per_atom": 0, "magnetic_order": "none"}, "notes_on_the_results": {"notes": ["The remaining notes are on the crystal's structure and ground state.", "Spin–orbit coupling takes the ground state's density of states at the Fermi level from 0.06 to 0.08 per eV per atom."]}, "run_times": {"this_property": ["Our DFT code, r²SCAN+rVV10 single point with Bader charges (6 atoms, 216 k-points): 11 s on 4 vCPUs (AMD EPYC)."]}}